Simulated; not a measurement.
{"formula": "YPd2Sn2", "space_group": "P4/nmm", "property": "Mössbauer parameters", "of": {"nucleus": "119Sn"}, "method": {"name": "r²SCAN", "program": "dft", "known_error": "In our tests its isomer shifts missed 27 measured ones by 0.12 mm/s on average, and its splittings were typically a quarter off, and too large for tin(II)."}, "notes": ["The parameters are for atoms at rest. Velocities are for the γ ray of 23.87 keV. The splitting has the sign of eQVzz, for the excited level's tabulated quadrupole moment Q of −132 mb (Stone, IAEA, INDC(NDS)-0833, 2021). A site's number counts its element's sites in the structure's order.", "The isomer shift is against CaSnO₃ or SnO₂, from the density at the nucleus by a straight line that is fitted to the measured shifts of 27 sites. How well it ranks similar crystals hasn't been tested.", "Spin–orbit coupling is left out, which can move the gradients at and beside Sn. In our tests it moved some heavy elements' by next to nothing, and Bi's in Bi₂Se₃ by over half."], "caution": "The crystal's structure or ground state is in some doubt; see the notes after the results.", "structure": {"origin_choice": 2, "cell": {"a": 4.42, "c": 11.043}, "sites": [["Y", "2c", 0.25, 0.25, 0.2385], ["Pd", "2a", 0.75, 0.25, 0], ["Pd", "2c", 0.25, 0.25, 0.6369], ["Sn", "2b", 0.75, 0.25, 0.5], ["Sn", "2c", 0.25, 0.25, 0.8689]], "relaxed_in": "r²SCAN", "starting_structure": "a calculated one from the Alexandria database"}, "values": {"sites": {"Sn1": {"isomer_shift_mm_per_s": 1.67, "quadrupole_splitting_mm_per_s": 0.85, "Vzz_1e21_V_per_m2": -10.3, "asymmetry": 0, "Vzz_axis": "along c"}, "Sn2": {"isomer_shift_mm_per_s": 1.61, "quadrupole_splitting_mm_per_s": null}}, "mean_isomer_shift_mm_per_s": 1.64}, "ground_state": {"method": "r²SCAN", "program": "dft", "energy_above_hull_meV_per_atom": 60, "magnetic_order": "none"}, "notes_on_the_results": {"notes": ["At Sn2 the calculation gives a quadrupole splitting of 0.00 mm/s, from Vzz = −0.056 along c (towards a neighbouring Pd) and η = 0 (a coarser mesh of k-points changes it by 0.02 mm/s), with Vzz in 10²¹ V/m². The mesh changes the quadrupole splitting by more than its size, so it isn't given as a value.", "By Löwdin's projections, Sn1's valence shell holds 1.35 s and 2.85 p electrons, of which the p orbital along the axis of Vzz holds 1.10 electrons, and the two across it 0.87 each on average; Sn2's valence shell holds 1.35 s and 3.02 p electrons, of which the p orbital along the axis of Vzz holds 0.97 electrons, and the two across it 1.03 each on average. These counts move charge from anions to cations, so they compare only between sites with like neighbours, and to about 0.03 electron. In our tests such counts followed large changes of a gradient, but not always those of about 10%. In a few test crystals an s electron was worth about +3.6 mm/s of shift, and a p electron −0.4.", "The remaining notes are on the crystal's structure and ground state.", "Learned potentials relaxed some other structures of this formula and put them higher, and DFT didn't calculate them, so one may still be lower."]}, "run_times": {"this_property": ["r²SCAN single point with electric field gradients (10 atoms, 1,960 k-points): 29 s on 16 vCPUs (Intel Xeon).", "r²SCAN single point with electric field gradients (10 atoms, 800 k-points): 45 s on 4 vCPUs (Intel Xeon).", "r²SCAN single point (10 atoms, 384 k-points): 41 s on 4 vCPUs (Intel Xeon).", "Together these used 13 vCPU-minutes."]}}